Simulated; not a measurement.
{"formula": "NdN", "space_group": "Fm-3m", "property": "relaxed structure and ground state", "method": {"name": "B3LYP", "program": "our DFT code", "in_general": "The crystal is relaxed with density functional theory in our DFT code, a plane-wave PAW code, using B3LYP, a hybrid functional that was fitted to molecules, with a fifth of exact exchange, with spin. DFT starts from a learned potential's guess (PET-MAD or PET-OMat) where that lies near the starting structure, and from the starting structure too where the guess goes far. A few collinear magnetic orders are tried wherever a moment survives, and the relaxation keeps the starting symmetry unless such an order lowers it. All this is at 0 K, for perfectly ordered crystals, without zero-point energy, spin–orbit coupling, a Hubbard U or long-range dispersion forces. Here r²SCAN relaxes each crystal first and searches its magnetic orders. B3LYP then relaxes it again on a coarser k-mesh, and its energy is corrected to the usual mesh by the change that r²SCAN shows between the two. In HSE06, where we tested it, that leaves an error of about 2 meV per atom in an insulator, and up to 20 in a metal. Where both functionals give a crystal no moments and a gap of over 0.15 eV, and r²SCAN shows that the coarser mesh displaces its structure, that is corrected in the same way.", "caveats": ["Holding 4f in the core can leave false steps in formation energy against La and Lu, which keep it in the valence. We haven't measured them in B3LYP. A frozen 4f shell overstates the lanthanides' contraction. In our r²SCAN tests against measured cells, insulators' volumes were typically 2% too large with Pr or Nd and 1 to 2% too small with Dy to Tm, against 0.5% too large with Y, La or Lu.", "Our PAW files hold the 4f electrons of Nd in the core, as those of a trivalent ion, so its 4f moments and levels are left out unless a method treats that shell by name."]}, "notes": ["Nd is calculated as trivalent, with its 4f electrons held in the core, so their moment and levels are left out. Its PAW file is pslibrary's, regenerated by Quantum ESPRESSO 7.5's atomic code with an added f projector that was set by agreement with VASP.", "Holding 4f in the core can leave false steps in formation energy against La and Lu, which keep it in the valence. We haven't measured them in B3LYP. A frozen 4f shell overstates the lanthanides' contraction. In our r²SCAN tests against measured cells, insulators' volumes were typically 2% too large with Pr or Nd and 1 to 2% too small with Dy to Tm, against 0.5% too large with Y, La or Lu."], "values": {"volume_Å3_per_atom": 17.55, "density_g_per_cm3": 7.49, "formation_energy_eV_per_atom": -1.485, "band_gap_eV": 1.09, "least_direct_gap_eV": 1.23, "magnetic_order_without_4f_moments": "none"}, "structure": {"cell": {"a": 5.197}, "sites": [["Nd", "4a", 0, 0, 0], ["N", "4b", 0.5, 0.5, 0.5]], "relaxed_in": "B3LYP", "starting_structure": "a measured one from the Crystallography Open Database", "before_relaxation": {"space_group": "Fm-3m", "cell": {"a": 5.132}, "sites": [["Nd", "4a", 0, 0, 0], ["N", "4b", 0.5, 0.5, 0.5]]}}, "measured": ["Measured at an unlisted temperature: a = 5.132 Å (Monatshefte für Chemie 111, 945, 1980; COD 1537963). The relaxed volume is 3.9% larger."], "notes_on_the_results": {"notes": ["Relaxed NdN: space group Fm-3m, 2 atoms in the primitive cell, 17.55 Å³ per atom, 7.49 g/cm³", "Neighbours: Nd has 6 N at 2.60 Å and 12 Nd at 3.68 Å [NdN₆ octahedron]. N has 6 Nd at 2.60 Å.", "Formation energy: −1.485 eV per atom, from double hcp Nd (space group P6_3/mmc) and N₂ molecules.", "Magnetism: no moments. Nd's 4f moment is left out, since its 4f electrons are held in the core.", "r²SCAN had relaxed the crystal to 17.14 Å³ per atom.", "Band gap (B3LYP): 1.09 eV, indirect, from Γ to X. The least direct gap is 1.23 eV, at X. On this structure r²SCAN's gap is 0.17 eV, and its least direct gap is 0.29 eV."]}, "run_times": {"this_calculation": ["Our DFT code, r²SCAN single point, 7 runs (2 atoms): from 3 s (1,024 k-points) to 8 s (7×7×7 k-mesh, spin-polarised, light settings) on 4 vCPUs, summing to 37 s.", "Our DFT code, r²SCAN relaxation (2 atoms, 8×8×8 k-mesh, 5 steps): 7 s on 4 vCPUs (Intel Xeon).", "Our DFT code, B3LYP relaxation (2 atoms, 6×6×6 k-mesh, 5 steps): 19 s on 16 vCPUs (AMD EPYC).", "Our DFT code, r²SCAN single point with band energies, 3 runs (2 atoms, 9×9×9 k-mesh): from 4 s (bands at 132 k-points) to 4 s (bands at 3 k-points) on 4 vCPUs (AMD EPYC), summing to 12 s.", "Our DFT code, B3LYP single point (2 atoms, 432 k-points): 5 s on 16 vCPUs (AMD EPYC).", "Our DFT code, B3LYP single point with band energies (2 atoms, 432 k-points, bands at 1 k-point): 11 s on 16 vCPUs (Intel Xeon).", "Together these used 13 vCPU-minutes."]}}